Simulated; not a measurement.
{"formula": "AgCl", "space_group": "Fm-3m", "property": "sound speeds, the Debye temperature, and rough estimates of the thermal conductivity", "method": {"name": "Christoffel's equation for sound, starting from the crystal as relaxed in PBE+D3", "program": "dft", "run_in": "PBE+D3", "by_quantity": ["Debye temperature, longitudinal speed of sound, transverse speed of sound: PBE+D3, from the elastic constants"], "in_general": "The elastic constants, from strained cells in the ground state's own method, give the speeds and the Debye temperature. Cahill's model gives the conductivity of a glass, and Slack's formula a rough one for the crystal, with no scattering calculated and the anharmonicity guessed from Poisson's ratio. In our test on 51 measured crystals, with r²SCAN's elastic constants, Slack's was typically off by a factor of 2.6, either way. The ground state's own program gives the stresses. Our own scripts fit the elastic constants to them, and apply the published formulas."}, "caution": "Some of these results are doubtful; see the notes after them.", "values": {"longitudinal_sound_speed_of_a_polycrystal_in_km/s": 3.27, "shear_sound_speed_of_a_polycrystal_in_km/s": 1.17, "Debye_mean_of_the_sound_speeds_in_km/s": 1.29, "highest_sound_speed_in_any_direction_in_km/s": 3.55, "lowest_sound_speed_in_any_direction_in_km/s": 0.9, "acoustic_impedance_of_a_polycrystal_in_MRayl": 18.6, "Debye_temperature_from_the_elastic_constants_in_K": 140, "least_lattice_thermal_conductivity_at_300_K_by_Cahill's_model_in_W/(m_K)": 0.4, "lattice_thermal_conductivity_at_300_K_by_Slack's_formula_in_W/(m_K)": 0.4}, "structure": {"cell": {"a": 5.511}, "sites": [["Ag", "4a", 0, 0, 0], ["Cl", "4b", 0.5, 0.5, 0.5]], "relaxed_in": "PBE+D3", "starting_structure": "a measured one from the Crystallography Open Database"}, "notes_on_the_results": {"notes": ["Sound, from the elastic constants by the DFT code's PBE+D3: in a polycrystal 3.27 km/s lengthwise and 1.17 in shear, from a bulk modulus of 50.2 GPa, a shear modulus of 7.8 GPa and a density of 5.69 g/cm³. Its acoustic impedance is 18.6 MRayl.", "The three waves' speeds in km/s are 3.55, 0.90 and 0.90 along a. Over all directions they range from 0.90 to 3.55.", "Debye temperature: 140 K, from a mean speed of 1.29 km/s, which is over the single crystal's directions and weights the slowest waves most.", "Cahill's model gives 0.40 W/(m K) at 300 K for the conductivity that its lattice would have as a glass, which is roughly the least that it could have.", "Slack's formula gives 0.37 W/(m K) at 300 K, for 2 atoms in the primitive cell and a Grüneisen parameter of 2.96, which is only guessed from Poisson's ratio, 0.43. No scattering of phonons was calculated. That is under the value for a glass, so one of the two estimates has failed here."]}, "run_times": {"this_calculation": ["PBE+D3 relaxation in a fixed cell for the elastic constants, 2 runs (2 atoms, 11×11×11 k-mesh, 1 step): 2 s each on 4 vCPUs (Intel Xeon)."]}}